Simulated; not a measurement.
{"formula": "K2P3", "space_group": "Fmmm", "property": "spin–orbit splittings at the band edges", "method": {"name": "r²SCAN with spin–orbit coupling", "program": "dft", "known_error": "In our tests on 11 semiconductors with no atom heavier than tellurium, r²SCAN's split-off energies were typically 5% under the measured ones (in Carrier and Wei, arXiv:cond-mat/0403409), while its gaps are usually too narrow, and its spin splittings have had only one test against measurement (Sakano et al., arXiv:1205.3005)."}, "notes": ["The bands, and so the gap, were made self-consistent with spin–orbit coupling, with no atom moved.", "The crystal has an inversion, which with time reversal keeps every level twofold, so no band's spins are split.", "Coordinates of k are in the reciprocal axes of the conventional cell."], "caution": "The crystal's structure or ground state is in some doubt; see the notes after the results.", "values": {"r²SCAN_gap_without_the_coupling_eV": 0.91, "r²SCAN_gap_with_the_coupling_eV": 0.91, "valence_top_at": "zone-boundary point k = (0, 1, 0)", "conduction_bottom_at": "zone-boundary point k = (0, 1, 0)", "valence_spin_splitting_meV": 0, "valence_spin_splitting_coefficient_α_eV_Å": 0, "conduction_spin_splitting_meV": 0, "conduction_spin_splitting_coefficient_α_eV_Å": 0}, "structure": {"cell": {"a": 8.529, "b": 9.279, "c": 14.135}, "sites": [["K", "8f", 0.25, 0.25, 0.25], ["K", "8h", 0, 0.2275, 0], ["P", "8i", 0, 0, 0.3467], ["P", "16n", 0.2184, 0, 0.4238]], "relaxed_in": "r²SCAN+rVV10", "starting_structure": "a calculated one from the Materials Project"}, "ground_state": {"method": "r²SCAN+rVV10", "program": "dft", "energy_above_hull_meV_per_atom": 0, "magnetic_order": "none"}, "notes_on_the_results": {"notes": ["Without the coupling, neither edge is a threefold level that lies clear of the other bands, so no split-off energy is given.", "The remaining notes are on the crystal's structure and ground state.", "At its size, the gap in r²SCAN+rVV10 is typically 20 to 40% too narrow, by our tests, and can be under half the real one."]}, "run_times": {"this_property": ["r²SCAN single point, 2 runs (10 atoms): 6 s (32 k-points) and 12 s (147 k-points) on 4 vCPUs (Intel Xeon).", "r²SCAN single point with band energies, 2 runs (10 atoms, 32 k-points): 14 s (bands at 30 k-points) and 17 s (bands at 61 k-points) on 4 vCPUs (Intel Xeon).", "r²SCAN+SOC single point with band energies (10 atoms, 32 k-points, with a search for the band edges): 74 s on 16 vCPUs (AMD EPYC).", "Together these used 23 vCPU-minutes."]}}